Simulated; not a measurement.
{"formula": "SrPtSn3", "space_group": "I4mm", "property": "optical response and colour of a metal", "method": {"name": "r²SCAN", "program": "dft", "known_error": "In our tests on 21 metals, its reflectance near 633 nm missed the measured one by 4 percentage points in the median, but by 19 to 28 in copper, TiN and AuAl₂, and in an earlier test by 38 in VN."}, "notes": ["The spectrum is that of independent particles, without local fields or spin–orbit coupling. The free electrons' damping isn't calculated, but taken as 0.1 eV. The transitions between bands are smeared by 0.1 eV, and their lifetimes, which would smooth peaks and dips, are left out.", "A reflectance is a flat surface's at normal incidence, and the colour is that of its mirror reflection in daylight. They and ε are means over polarisations. The film is free-standing and has that mean ε, and the sunlight is AM1.5G. The sphere is far smaller than the wavelength, and a value for a range is a mean over photon energy. The dip is the lowest clear local minimum from 390 to 750 nm, and its place is only rough.", "The lowest plasmon is taken as the first energy at which ε₁ rises through zero with an ε₂ under 2, or under 5 if that zero is sharp. The strongest peak of energy loss can lie far higher. Over 8 eV ε₁ often grazes zero, so the plasmon can be many eV wide, and another zero could have counted. Its energy hasn't been tested against measurement."], "values": {"unscreened_plasma_energy_of_free_electrons_eV": 4.24, "least_unscreened_plasma_energy_over_polarisations_eV": 3.83, "polarisation_of_plasmon_and_onset": "across c", "lowest_plasmon_eV": 12.36, "interband_onset_eV": null, "reflectance_percent": {"450 nm": 56, "550 nm": 55, "633 nm": 55, "650 nm": 54}, "permittivity_at_633_nm": {"ε1": 2.4, "ε2": 23}, "dip_in_reflectance": {"wavelength_nm": 700, "reflectance_percent": 52}, "interband_ε2": {"0.5 eV": 44, "0.75 eV": 41, "1 eV": 38, "1.25 eV": 22, "1.5 eV": 20, "2 eV": 23, "3 eV": 14, "5 eV": 6.3}, "colour_CIELAB": {"L*": 79, "a*": 0, "b*": -1, "C*": 1}, "sunlight_absorbed_by_an_opaque_piece_percent": 41, "daylight_through_a_10_nm_film_percent": 21, "width_of_hyperbolic_range_eV": 0.0, "absorption_of_a_small_sphere_in_water_um2_per_um3": {"400 to 700 nm": 14, "700 to 1350 nm": 5.3}, "mean_interband_ε2_from_800_to_2500_nm": 32}, "structure": {"cell": {"a": 4.851, "c": 11.167}, "sites": [["Sr", "2a", 0, 0, 0], ["Pt", "2a", 0, 0, 0.3502], ["Sn", "2a", 0, 0, 0.5832], ["Sn", "4b", 0, 0.5, 0.2481]], "relaxed_in": "r²SCAN", "starting_structure": "a calculated one from the Alexandria database"}, "ground_state": {"method": "r²SCAN", "program": "dft", "energy_above_hull_meV_per_atom": 0, "magnetic_order": "none"}, "notes_on_the_results": {"notes": ["The free electrons' plasma energy is 4.24 eV (4.4 across c and 3.8 along c). The plasmon is given for light polarised across c, where the crystal conducts best. That polarisation's ε₁ first rises through zero at 1.79 eV, but with an ε₂ of 18 that is too damped to count as a plasmon. The lowest zero that is sharp, or has little loss, is the plasmon at 12.36 eV.", "For light polarised across c, the ε₂ of the transitions between bands is already over 1 at 0.3 eV, the lowest energy that is looked at, so no onset is given. A clear window, in which it stays under 1 just above the plasmon, is looked for only where the plasmon lies under 5 eV.", "The absorption of a small sphere of it in water has no strong, clear peak between 0.5 and 5 eV, but rises to 85 μm² per μm³ by 5 eV. The sphere's plasmon needs ε₁ near −3.5 and a small ε₂.", "From 0.77 eV to 1.78 eV, ε₁ is negative for one polarisation and positive for another, and that is the widest of several such stretches. But to count as hyperbolic it has to be larger in size than ε₂ in both, and no such range is 0.05 eV wide. Within that stretch it comes nearest at 1.16 eV, where ε is −21 + 31i across c and 13 + 16i along c."]}, "run_times": {"this_property": ["r²SCAN single point with independent-particle optics (5 atoms, 512 k-points, 47 empty bands, k·p interpolation between the k-points): 6.4 min on 4 vCPUs (AMD EPYC)."]}}